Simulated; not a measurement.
{"formula": "YZnInTe3", "space_group": "Pnma", "property": "spin–orbit splittings at the band edges", "method": {"name": "r²SCAN with spin–orbit coupling", "program": "dft", "known_error": "In our tests on 11 semiconductors with no atom heavier than tellurium, r²SCAN's split-off energies were typically 5% under the measured ones (in Carrier and Wei, arXiv:cond-mat/0403409), while its gaps are usually too narrow, and its spin splittings have had only one test against measurement (Sakano et al., arXiv:1205.3005)."}, "notes": ["The bands, and so the gap, were made self-consistent with spin–orbit coupling, with no atom moved.", "The crystal has an inversion, which with time reversal keeps every level twofold, so no band's spins are split.", "Coordinates of k are in the reciprocal axes of the conventional cell.", "The remaining notes are on the crystal's structure and ground state.", "Without spin–orbit coupling, a narrow gap in r²SCAN+rVV10 of a compound of Sb, Te, Hg or Tl can be too wide as well as too narrow."], "values": {"r²SCAN_gap_without_the_coupling_eV": 1.23, "r²SCAN_gap_with_the_coupling_eV": 1.13, "valence_top_at": "near k = (0, 0, 0.37)", "conduction_bottom_at": "zone-boundary point k = (0, 0.5, 0.5)", "valence_spin_splitting_meV": 0, "valence_spin_splitting_coefficient_α_eV_Å": 0, "conduction_spin_splitting_meV": 0, "conduction_spin_splitting_coefficient_α_eV_Å": 0}, "structure": {"cell": {"a": 11.464, "b": 4.308, "c": 14.998}, "sites": [["Y", "4c", 0.0162, 0.25, 0.2458], ["Zn", "4c", 0.2376, 0.25, 0.7157], ["In", "4c", 0.2739, 0.25, 0.0056], ["Te", "4c", 0.0469, 0.25, 0.6156], ["Te", "4c", 0.264, 0.25, 0.3264], ["Te", "4c", 0.4202, 0.25, 0.6086]], "relaxed_in": "r²SCAN+rVV10", "starting_structure": "a calculated one from the Open Quantum Materials Database"}, "ground_state": {"method": "r²SCAN+rVV10", "program": "dft", "energy_above_hull_meV_per_atom": 36, "magnetic_order": "none"}, "notes_on_the_results": {"notes": ["Without the coupling, neither edge is a threefold level that lies clear of the other bands, so no split-off energy is given."]}, "run_times": {"this_property": ["r²SCAN single point (24 atoms, 12 k-points): 21 s on 4 vCPUs (AMD EPYC).", "r²SCAN single point (24 atoms, 60 k-points): 13 s on 16 vCPUs (AMD EPYC).", "r²SCAN single point with band energies, 3 runs (24 atoms, 12 k-points): from 16 s (bands at 19 k-points) to 26 s (bands at 45 k-points) on 16 vCPUs (AMD EPYC), summing to 62 s.", "r²SCAN single point with band energies (24 atoms, 12 k-points, bands at 7 k-points): 30 s on 4 vCPUs (AMD EPYC).", "r²SCAN+SOC single point with band energies (24 atoms, 12 k-points, with a search for the band edges over many further k-points): 55 s on 16 vCPUs (AMD EPYC).", "Together these used 38 vCPU-minutes."]}}